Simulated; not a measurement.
{"series": "2 H, at the vacancy that N133 leaves in a stack of Si₃N₄ on the polar faces of Al₀.₂₅Ga₀.₇₅N, and in stacks of the same bonding, by the channel's share of Al", "what_changes": "the channel's share of Al", "about": "These values are gathered from the members' own records, and the series may have further members that aren't given here. A pair of members is compared in the methods that have both. The methods disagree on it if two put it in opposite orders, each by more than any stated margin, and it's otherwise too close to tell if one is within that margin. Signs are counted likewise. A percentage is null where the mean size is within the margin. Agreement between methods doesn't show that they're right.", "quantities": [{"quantity": "the binding energy against the free atoms or radicals, in eV, with the Fermi level at mid-gap in the material that each member names", "methods_and_checks": [{"for": ["0%: a vacancy of N, with GaN"], "about": "Plane-wave PAW DFT, with waves that fade out about a cutoff of 510 eV and end at 561, the one k-point (¼, ¼, ¼) and 0.01 eV of Gaussian smearing. The meta-GGA r²SCAN and the screened hybrid HSE06 each relaxed all the atoms, at a fixed lattice. The learned potential PET-MAD proposed the forms. Each defect is in its lowest held charge, and a group such as OH is whole unless a note says otherwise. A layer's band edges are calculated apart, in the same functional on a k-mesh, and lined up by the potential at its inner atoms. They are the bulk material's, and lack a thin layer's confinement, though a monolayer's are those of the lone sheet. A crystal's have r²SCAN's shift from spin–orbit coupling, which nothing else has, and a glass's lie in the tails of its bands. Against 10 measured activation energies of H₂'s reaction with dangling bonds and of the H's loss, with zero-point terms, HSE06 was 0.35 eV off on average (16% of their size). That missed our marks, but beat predicting no change between like cases. The others' mean misses were: HISS 0.36 eV (17%), r²SCAN 0.39 eV (18%). At the Si and Ge of a channel, its barriers counted from H₂ in the gas were on average 0.33 eV too low (21%), and its energies to free an H atom 0.48 eV too high (18%). Some of the measured barriers count from H₂ dissolved in the oxide, which could move that first error by 0.1 eV (6%) either way. Those are all in Si, SiGe, SiC or SiO₂, and no other material's, passivant's or step's energy was checked. r²SCAN's anharmonic X–H stretches were on average 2.6% from 12 measured ones, some of them on free surfaces. That failed our check, as it did no better between like cases than predicting no change. Against 10 measured levels of dangling bonds at Si and SiC under SiO₂, HSE06 was 0.58 eV off on average (28% of the gap). That failed our check, as it did no better between like cases than predicting no change. On Si its +1/0 levels were on average 0.31 eV too low (28%), and its 0/−1 levels 0.13 eV too high (12%). On SiC those of a C adatom over a second-layer C, which may not be the measured centre, were 2.01 eV too high (62%). On the hollow site, which was tried afterwards, its +1/0 level was 0.43 eV too low (13%), and its 0/−1 level 0.92 eV too high (28%). Against 46 measured levels of main-group defects in bulk crystals, placed in the middle of such stacks' channels, HSE06 gave a value for 43, and was 0.13 eV off on average (7% of the gap). That missed our marks, but beat predicting no change between like cases. Against 24 measured levels of transition metals placed likewise, HSE06 was 0.18 eV off on average (13% of the gap). That passed our check. Against 9 measured levels in insulators, which are less surely assigned, HSE06 gave a value for 7, and was 0.54 eV off on average (8% of the insulator's calculated gap), mostly too low. That missed our marks, but beat predicting no change between like cases. Against 36 measured valence offsets at insulators, HSE06 was 0.73 eV off on average (36% of their size), mostly too low. That missed our marks, but beat predicting no change between like cases. HSE06's isotropic hyperfine couplings were a median of 22% from 9 measured ones. That missed our marks, but beat predicting no change between like cases. For Si₃N₄ on the polar faces of GaN, the HSE06 barrier for holes from amorphous Si₃N₄ into GaN, at its (0001) face, is 0.10 eV (23%) over the median of 4 laboratories' measurements, which span 1.6 eV. For Si₃N₄ on the polar faces of GaN, the HSE06 barrier for holes from GaN into amorphous Si₃N₄, at its (000-1) face, is 0.51 eV (11% of the latter layer's calculated gap) under the median of 2 laboratories' measurements. At the nitride's K centre (a dangling bond on Si with three N behind it), HSE06 had the neutral's spin on that Si, as measured, at 6 of 6 sites, and the measured negative U at 2 of 6 sites (with no value at 1). The mean of its two levels was 1.22 eV too low (27% of the gap). This is no independent check. "}, {"for": ["25%: a vacancy of N, with Al₀.₂₅Ga₀.₇₅N"], "about": "Plane-wave PAW DFT, with waves that fade out about a cutoff of 510 eV and end at 561, the one k-point (¼, ¼, ¼) and 0.01 eV of Gaussian smearing. The meta-GGA r²SCAN and the screened hybrid HSE06 each relaxed all the atoms, at a fixed lattice. The learned potential PET-MAD proposed the forms. Each defect is in its lowest held charge, and a group such as OH is whole unless a note says otherwise. A layer's band edges are calculated apart, in the same functional on a k-mesh, and lined up by the potential at its inner atoms. They are the bulk material's, and lack a thin layer's confinement, though a monolayer's are those of the lone sheet. A crystal's have r²SCAN's shift from spin–orbit coupling, which nothing else has, and a glass's lie in the tails of its bands. Against 10 measured activation energies of H₂'s reaction with dangling bonds and of the H's loss, with zero-point terms, HSE06 was 0.35 eV off on average (16% of their size). That missed our marks, but beat predicting no change between like cases. The others' mean misses were: HISS 0.36 eV (17%), r²SCAN 0.39 eV (18%). At the Si and Ge of a channel, its barriers counted from H₂ in the gas were on average 0.33 eV too low (21%), and its energies to free an H atom 0.48 eV too high (18%). Some of the measured barriers count from H₂ dissolved in the oxide, which could move that first error by 0.1 eV (6%) either way. Those are all in Si, SiGe, SiC or SiO₂, and no other material's, passivant's or step's energy was checked. r²SCAN's anharmonic X–H stretches were on average 2.6% from 12 measured ones, some of them on free surfaces. That failed our check, as it did no better between like cases than predicting no change. Against 10 measured levels of dangling bonds at Si and SiC under SiO₂, HSE06 was 0.58 eV off on average (28% of the gap). That failed our check, as it did no better between like cases than predicting no change. On Si its +1/0 levels were on average 0.31 eV too low (28%), and its 0/−1 levels 0.13 eV too high (12%). On SiC those of a C adatom over a second-layer C, which may not be the measured centre, were 2.01 eV too high (62%). On the hollow site, which was tried afterwards, its +1/0 level was 0.43 eV too low (13%), and its 0/−1 level 0.92 eV too high (28%). Against 46 measured levels of main-group defects in bulk crystals, placed in the middle of such stacks' channels, HSE06 gave a value for 43, and was 0.13 eV off on average (7% of the gap). That missed our marks, but beat predicting no change between like cases. Against 24 measured levels of transition metals placed likewise, HSE06 was 0.18 eV off on average (13% of the gap). That passed our check. Against 9 measured levels in insulators, which are less surely assigned, HSE06 gave a value for 7, and was 0.54 eV off on average (8% of the insulator's calculated gap), mostly too low. That missed our marks, but beat predicting no change between like cases. Against 36 measured valence offsets at insulators, HSE06 was 0.73 eV off on average (36% of their size), mostly too low. That missed our marks, but beat predicting no change between like cases. HSE06's isotropic hyperfine couplings were a median of 22% from 9 measured ones. That missed our marks, but beat predicting no change between like cases. For Si₃N₄ on the polar faces of Al₀.₂₅Ga₀.₇₅N, the HSE06 barrier for holes from Al₀.₂₅Ga₀.₇₅N into amorphous Si₃N₄, at its (0001) face, is 0.83 eV (19% of the latter layer's calculated gap) under one laboratory's measurement. For Si₃N₄ on the polar faces of Al₀.₂₅Ga₀.₇₅N, the HSE06 barrier for electrons from Al₀.₂₅Ga₀.₇₅N into amorphous Si₃N₄, at its (0001) face, is 0.70 eV (94%) over one laboratory's measurement. At the nitride's K centre (a dangling bond on Si with three N behind it), HSE06 had the neutral's spin on that Si, as measured, at 6 of 6 sites, and the measured negative U at 2 of 6 sites (with no value at 1). The mean of its two levels was 1.22 eV too low (27% of the gap). This is no independent check. "}], "members": [{"member": "0%: a vacancy of N, with GaN", "note": "At mid-gap HSE06 has the charge +1 when bare, and +3 with the passivant. In HSE06's charge +3 the passivant has left the vacancy's neighbours, and bonds only to N290 and N253. That charge's energies and levels are those of the open vacancy with the passivant beside it. In HSE06's charge +2 the passivant has left the vacancy's neighbours, and bonds only to N290 and N253. That charge's energies and levels are those of the open vacancy with the passivant beside it. ", "HSE06": 5.03, "HISS": 4.97, "r²SCAN": 4.78}, {"member": "25%: a vacancy of N, with Al₀.₂₅Ga₀.₇₅N", "note": "At mid-gap HSE06 has the charge +1 when bare, and +3 with the passivant. In HSE06's charge +3 the passivant has left the vacancy's neighbours, and bonds only to N290 and N253. That charge's energies and levels are those of the open vacancy with the passivant beside it. In HSE06's charge +2 the passivant has left the vacancy's neighbours, and bonds only to N290 and N253. That charge's energies and levels are those of the open vacancy with the passivant beside it. ", "HSE06": 4.87, "HISS": 4.82, "r²SCAN": 4.58}], "agreement": {"margin": 0.05, "all methods": {"on_each_member's_sign": {"agree": 2, "disagree": 0}, "on_each_pair's_order": {"agree": 1, "disagree": 0}}, "HISS against HSE06": {"on_each_member's_sign": {"agree": 2, "disagree": 0}, "on_each_pair's_order": {"agree": 1, "disagree": 0}, "mean_difference": -0.055, "mean_absolute_difference_as_percent_of_the_mean_size": 1.1, "mean_absolute_difference_in_changes_between_members_as_percent_of_their_mean_size": 6.3}, "r²SCAN against HSE06": {"on_each_member's_sign": {"agree": 2, "disagree": 0}, "on_each_pair's_order": {"agree": 1, "disagree": 0}, "mean_difference": -0.27, "mean_absolute_difference_as_percent_of_the_mean_size": 5.5, "mean_absolute_difference_in_changes_between_members_as_percent_of_their_mean_size": 25.0}}}, {"quantity": "the energy that passivation takes up, in eV, with atoms exchanged with their elements and the Fermi level at mid-gap in the material that each member names", "methods_and_checks": [{"for": ["0%: a vacancy of N, with GaN"], "about": "Plane-wave PAW DFT, with waves that fade out about a cutoff of 510 eV and end at 561, the one k-point (¼, ¼, ¼) and 0.01 eV of Gaussian smearing. The meta-GGA r²SCAN and the screened hybrid HSE06 each relaxed all the atoms, at a fixed lattice. The learned potential PET-MAD proposed the forms. Each defect is in its lowest held charge, and a group such as OH is whole unless a note says otherwise. A layer's band edges are calculated apart, in the same functional on a k-mesh, and lined up by the potential at its inner atoms. They are the bulk material's, and lack a thin layer's confinement, though a monolayer's are those of the lone sheet. A crystal's have r²SCAN's shift from spin–orbit coupling, which nothing else has, and a glass's lie in the tails of its bands. Against 10 measured activation energies of H₂'s reaction with dangling bonds and of the H's loss, with zero-point terms, HSE06 was 0.35 eV off on average (16% of their size). That missed our marks, but beat predicting no change between like cases. The others' mean misses were: HISS 0.36 eV (17%), r²SCAN 0.39 eV (18%). At the Si and Ge of a channel, its barriers counted from H₂ in the gas were on average 0.33 eV too low (21%), and its energies to free an H atom 0.48 eV too high (18%). Some of the measured barriers count from H₂ dissolved in the oxide, which could move that first error by 0.1 eV (6%) either way. Those are all in Si, SiGe, SiC or SiO₂, and no other material's, passivant's or step's energy was checked. r²SCAN's anharmonic X–H stretches were on average 2.6% from 12 measured ones, some of them on free surfaces. That failed our check, as it did no better between like cases than predicting no change. Against 10 measured levels of dangling bonds at Si and SiC under SiO₂, HSE06 was 0.58 eV off on average (28% of the gap). That failed our check, as it did no better between like cases than predicting no change. On Si its +1/0 levels were on average 0.31 eV too low (28%), and its 0/−1 levels 0.13 eV too high (12%). On SiC those of a C adatom over a second-layer C, which may not be the measured centre, were 2.01 eV too high (62%). On the hollow site, which was tried afterwards, its +1/0 level was 0.43 eV too low (13%), and its 0/−1 level 0.92 eV too high (28%). Against 46 measured levels of main-group defects in bulk crystals, placed in the middle of such stacks' channels, HSE06 gave a value for 43, and was 0.13 eV off on average (7% of the gap). That missed our marks, but beat predicting no change between like cases. Against 24 measured levels of transition metals placed likewise, HSE06 was 0.18 eV off on average (13% of the gap). That passed our check. Against 9 measured levels in insulators, which are less surely assigned, HSE06 gave a value for 7, and was 0.54 eV off on average (8% of the insulator's calculated gap), mostly too low. That missed our marks, but beat predicting no change between like cases. Against 36 measured valence offsets at insulators, HSE06 was 0.73 eV off on average (36% of their size), mostly too low. That missed our marks, but beat predicting no change between like cases. HSE06's isotropic hyperfine couplings were a median of 22% from 9 measured ones. That missed our marks, but beat predicting no change between like cases. For Si₃N₄ on the polar faces of GaN, the HSE06 barrier for holes from amorphous Si₃N₄ into GaN, at its (0001) face, is 0.10 eV (23%) over the median of 4 laboratories' measurements, which span 1.6 eV. For Si₃N₄ on the polar faces of GaN, the HSE06 barrier for holes from GaN into amorphous Si₃N₄, at its (000-1) face, is 0.51 eV (11% of the latter layer's calculated gap) under the median of 2 laboratories' measurements. At the nitride's K centre (a dangling bond on Si with three N behind it), HSE06 had the neutral's spin on that Si, as measured, at 6 of 6 sites, and the measured negative U at 2 of 6 sites (with no value at 1). The mean of its two levels was 1.22 eV too low (27% of the gap). This is no independent check. "}, {"for": ["25%: a vacancy of N, with Al₀.₂₅Ga₀.₇₅N"], "about": "Plane-wave PAW DFT, with waves that fade out about a cutoff of 510 eV and end at 561, the one k-point (¼, ¼, ¼) and 0.01 eV of Gaussian smearing. The meta-GGA r²SCAN and the screened hybrid HSE06 each relaxed all the atoms, at a fixed lattice. The learned potential PET-MAD proposed the forms. Each defect is in its lowest held charge, and a group such as OH is whole unless a note says otherwise. A layer's band edges are calculated apart, in the same functional on a k-mesh, and lined up by the potential at its inner atoms. They are the bulk material's, and lack a thin layer's confinement, though a monolayer's are those of the lone sheet. A crystal's have r²SCAN's shift from spin–orbit coupling, which nothing else has, and a glass's lie in the tails of its bands. Against 10 measured activation energies of H₂'s reaction with dangling bonds and of the H's loss, with zero-point terms, HSE06 was 0.35 eV off on average (16% of their size). That missed our marks, but beat predicting no change between like cases. The others' mean misses were: HISS 0.36 eV (17%), r²SCAN 0.39 eV (18%). At the Si and Ge of a channel, its barriers counted from H₂ in the gas were on average 0.33 eV too low (21%), and its energies to free an H atom 0.48 eV too high (18%). Some of the measured barriers count from H₂ dissolved in the oxide, which could move that first error by 0.1 eV (6%) either way. Those are all in Si, SiGe, SiC or SiO₂, and no other material's, passivant's or step's energy was checked. r²SCAN's anharmonic X–H stretches were on average 2.6% from 12 measured ones, some of them on free surfaces. That failed our check, as it did no better between like cases than predicting no change. Against 10 measured levels of dangling bonds at Si and SiC under SiO₂, HSE06 was 0.58 eV off on average (28% of the gap). That failed our check, as it did no better between like cases than predicting no change. On Si its +1/0 levels were on average 0.31 eV too low (28%), and its 0/−1 levels 0.13 eV too high (12%). On SiC those of a C adatom over a second-layer C, which may not be the measured centre, were 2.01 eV too high (62%). On the hollow site, which was tried afterwards, its +1/0 level was 0.43 eV too low (13%), and its 0/−1 level 0.92 eV too high (28%). Against 46 measured levels of main-group defects in bulk crystals, placed in the middle of such stacks' channels, HSE06 gave a value for 43, and was 0.13 eV off on average (7% of the gap). That missed our marks, but beat predicting no change between like cases. Against 24 measured levels of transition metals placed likewise, HSE06 was 0.18 eV off on average (13% of the gap). That passed our check. Against 9 measured levels in insulators, which are less surely assigned, HSE06 gave a value for 7, and was 0.54 eV off on average (8% of the insulator's calculated gap), mostly too low. That missed our marks, but beat predicting no change between like cases. Against 36 measured valence offsets at insulators, HSE06 was 0.73 eV off on average (36% of their size), mostly too low. That missed our marks, but beat predicting no change between like cases. HSE06's isotropic hyperfine couplings were a median of 22% from 9 measured ones. That missed our marks, but beat predicting no change between like cases. For Si₃N₄ on the polar faces of Al₀.₂₅Ga₀.₇₅N, the HSE06 barrier for holes from Al₀.₂₅Ga₀.₇₅N into amorphous Si₃N₄, at its (0001) face, is 0.83 eV (19% of the latter layer's calculated gap) under one laboratory's measurement. For Si₃N₄ on the polar faces of Al₀.₂₅Ga₀.₇₅N, the HSE06 barrier for electrons from Al₀.₂₅Ga₀.₇₅N into amorphous Si₃N₄, at its (0001) face, is 0.70 eV (94%) over one laboratory's measurement. At the nitride's K centre (a dangling bond on Si with three N behind it), HSE06 had the neutral's spin on that Si, as measured, at 6 of 6 sites, and the measured negative U at 2 of 6 sites (with no value at 1). The mean of its two levels was 1.22 eV too low (27% of the gap). This is no independent check. "}], "members": [{"member": "0%: a vacancy of N, with GaN", "note": "At mid-gap HSE06 has the charge +1 when bare, and +3 with the passivant. In HSE06's charge +3 the passivant has left the vacancy's neighbours, and bonds only to N290 and N253. That charge's energies and levels are those of the open vacancy with the passivant beside it. In HSE06's charge +2 the passivant has left the vacancy's neighbours, and bonds only to N290 and N253. That charge's energies and levels are those of the open vacancy with the passivant beside it. ", "HSE06": -0.5, "HISS": -0.45, "r²SCAN": -0.11}, {"member": "25%: a vacancy of N, with Al₀.₂₅Ga₀.₇₅N", "note": "At mid-gap HSE06 has the charge +1 when bare, and +3 with the passivant. In HSE06's charge +3 the passivant has left the vacancy's neighbours, and bonds only to N290 and N253. That charge's energies and levels are those of the open vacancy with the passivant beside it. In HSE06's charge +2 the passivant has left the vacancy's neighbours, and bonds only to N290 and N253. That charge's energies and levels are those of the open vacancy with the passivant beside it. ", "HSE06": -0.34, "HISS": -0.3, "r²SCAN": 0.08}], "agreement": {"margin": 0.05, "all methods": {"on_each_member's_sign": {"agree": 1, "disagree": 1}, "on_each_pair's_order": {"agree": 1, "disagree": 0}}, "HISS against HSE06": {"on_each_member's_sign": {"agree": 2, "disagree": 0}, "on_each_pair's_order": {"agree": 1, "disagree": 0}, "mean_difference": 0.045, "mean_absolute_difference_as_percent_of_the_mean_size": 10.7, "mean_absolute_difference_in_changes_between_members_as_percent_of_their_mean_size": 6.2}, "r²SCAN against HSE06": {"on_each_member's_sign": {"agree": 1, "disagree": 1}, "on_each_pair's_order": {"agree": 1, "disagree": 0}, "mean_difference": 0.405, "mean_absolute_difference_as_percent_of_the_mean_size": 96.4, "mean_absolute_difference_in_changes_between_members_as_percent_of_their_mean_size": 18.8}}}, {"quantity": "the level +3/+2 with the passivant, in eV over the valence edge of the material that each member names", "methods_and_checks": [{"for": ["0%: a vacancy of N, with GaN"], "about": "Plane-wave PAW DFT, with waves that fade out about a cutoff of 510 eV and end at 561, the one k-point (¼, ¼, ¼) and 0.01 eV of Gaussian smearing. The meta-GGA r²SCAN and the screened hybrid HSE06 each relaxed all the atoms, at a fixed lattice. The learned potential PET-MAD proposed the forms. Each defect is in its lowest held charge, and a group such as OH is whole unless a note says otherwise. A layer's band edges are calculated apart, in the same functional on a k-mesh, and lined up by the potential at its inner atoms. They are the bulk material's, and lack a thin layer's confinement, though a monolayer's are those of the lone sheet. A crystal's have r²SCAN's shift from spin–orbit coupling, which nothing else has, and a glass's lie in the tails of its bands. Against 10 measured activation energies of H₂'s reaction with dangling bonds and of the H's loss, with zero-point terms, HSE06 was 0.35 eV off on average (16% of their size). That missed our marks, but beat predicting no change between like cases. The others' mean misses were: HISS 0.36 eV (17%), r²SCAN 0.39 eV (18%). At the Si and Ge of a channel, its barriers counted from H₂ in the gas were on average 0.33 eV too low (21%), and its energies to free an H atom 0.48 eV too high (18%). Some of the measured barriers count from H₂ dissolved in the oxide, which could move that first error by 0.1 eV (6%) either way. Those are all in Si, SiGe, SiC or SiO₂, and no other material's, passivant's or step's energy was checked. r²SCAN's anharmonic X–H stretches were on average 2.6% from 12 measured ones, some of them on free surfaces. That failed our check, as it did no better between like cases than predicting no change. Against 10 measured levels of dangling bonds at Si and SiC under SiO₂, HSE06 was 0.58 eV off on average (28% of the gap). That failed our check, as it did no better between like cases than predicting no change. On Si its +1/0 levels were on average 0.31 eV too low (28%), and its 0/−1 levels 0.13 eV too high (12%). On SiC those of a C adatom over a second-layer C, which may not be the measured centre, were 2.01 eV too high (62%). On the hollow site, which was tried afterwards, its +1/0 level was 0.43 eV too low (13%), and its 0/−1 level 0.92 eV too high (28%). Against 46 measured levels of main-group defects in bulk crystals, placed in the middle of such stacks' channels, HSE06 gave a value for 43, and was 0.13 eV off on average (7% of the gap). That missed our marks, but beat predicting no change between like cases. Against 24 measured levels of transition metals placed likewise, HSE06 was 0.18 eV off on average (13% of the gap). That passed our check. Against 9 measured levels in insulators, which are less surely assigned, HSE06 gave a value for 7, and was 0.54 eV off on average (8% of the insulator's calculated gap), mostly too low. That missed our marks, but beat predicting no change between like cases. Against 36 measured valence offsets at insulators, HSE06 was 0.73 eV off on average (36% of their size), mostly too low. That missed our marks, but beat predicting no change between like cases. HSE06's isotropic hyperfine couplings were a median of 22% from 9 measured ones. That missed our marks, but beat predicting no change between like cases. For Si₃N₄ on the polar faces of GaN, the HSE06 barrier for holes from amorphous Si₃N₄ into GaN, at its (0001) face, is 0.10 eV (23%) over the median of 4 laboratories' measurements, which span 1.6 eV. For Si₃N₄ on the polar faces of GaN, the HSE06 barrier for holes from GaN into amorphous Si₃N₄, at its (000-1) face, is 0.51 eV (11% of the latter layer's calculated gap) under the median of 2 laboratories' measurements. At the nitride's K centre (a dangling bond on Si with three N behind it), HSE06 had the neutral's spin on that Si, as measured, at 6 of 6 sites, and the measured negative U at 2 of 6 sites (with no value at 1). The mean of its two levels was 1.22 eV too low (27% of the gap). This is no independent check. "}, {"for": ["25%: a vacancy of N, with Al₀.₂₅Ga₀.₇₅N"], "about": "Plane-wave PAW DFT, with waves that fade out about a cutoff of 510 eV and end at 561, the one k-point (¼, ¼, ¼) and 0.01 eV of Gaussian smearing. The meta-GGA r²SCAN and the screened hybrid HSE06 each relaxed all the atoms, at a fixed lattice. The learned potential PET-MAD proposed the forms. Each defect is in its lowest held charge, and a group such as OH is whole unless a note says otherwise. A layer's band edges are calculated apart, in the same functional on a k-mesh, and lined up by the potential at its inner atoms. They are the bulk material's, and lack a thin layer's confinement, though a monolayer's are those of the lone sheet. A crystal's have r²SCAN's shift from spin–orbit coupling, which nothing else has, and a glass's lie in the tails of its bands. Against 10 measured activation energies of H₂'s reaction with dangling bonds and of the H's loss, with zero-point terms, HSE06 was 0.35 eV off on average (16% of their size). That missed our marks, but beat predicting no change between like cases. The others' mean misses were: HISS 0.36 eV (17%), r²SCAN 0.39 eV (18%). At the Si and Ge of a channel, its barriers counted from H₂ in the gas were on average 0.33 eV too low (21%), and its energies to free an H atom 0.48 eV too high (18%). Some of the measured barriers count from H₂ dissolved in the oxide, which could move that first error by 0.1 eV (6%) either way. Those are all in Si, SiGe, SiC or SiO₂, and no other material's, passivant's or step's energy was checked. r²SCAN's anharmonic X–H stretches were on average 2.6% from 12 measured ones, some of them on free surfaces. That failed our check, as it did no better between like cases than predicting no change. Against 10 measured levels of dangling bonds at Si and SiC under SiO₂, HSE06 was 0.58 eV off on average (28% of the gap). That failed our check, as it did no better between like cases than predicting no change. On Si its +1/0 levels were on average 0.31 eV too low (28%), and its 0/−1 levels 0.13 eV too high (12%). On SiC those of a C adatom over a second-layer C, which may not be the measured centre, were 2.01 eV too high (62%). On the hollow site, which was tried afterwards, its +1/0 level was 0.43 eV too low (13%), and its 0/−1 level 0.92 eV too high (28%). Against 46 measured levels of main-group defects in bulk crystals, placed in the middle of such stacks' channels, HSE06 gave a value for 43, and was 0.13 eV off on average (7% of the gap). That missed our marks, but beat predicting no change between like cases. Against 24 measured levels of transition metals placed likewise, HSE06 was 0.18 eV off on average (13% of the gap). That passed our check. Against 9 measured levels in insulators, which are less surely assigned, HSE06 gave a value for 7, and was 0.54 eV off on average (8% of the insulator's calculated gap), mostly too low. That missed our marks, but beat predicting no change between like cases. Against 36 measured valence offsets at insulators, HSE06 was 0.73 eV off on average (36% of their size), mostly too low. That missed our marks, but beat predicting no change between like cases. HSE06's isotropic hyperfine couplings were a median of 22% from 9 measured ones. That missed our marks, but beat predicting no change between like cases. For Si₃N₄ on the polar faces of Al₀.₂₅Ga₀.₇₅N, the HSE06 barrier for holes from Al₀.₂₅Ga₀.₇₅N into amorphous Si₃N₄, at its (0001) face, is 0.83 eV (19% of the latter layer's calculated gap) under one laboratory's measurement. For Si₃N₄ on the polar faces of Al₀.₂₅Ga₀.₇₅N, the HSE06 barrier for electrons from Al₀.₂₅Ga₀.₇₅N into amorphous Si₃N₄, at its (0001) face, is 0.70 eV (94%) over one laboratory's measurement. At the nitride's K centre (a dangling bond on Si with three N behind it), HSE06 had the neutral's spin on that Si, as measured, at 6 of 6 sites, and the measured negative U at 2 of 6 sites (with no value at 1). The mean of its two levels was 1.22 eV too low (27% of the gap). This is no independent check. "}], "members": [{"member": "0%: a vacancy of N, with GaN", "note": "In HSE06 these two charges are never the lowest together. In HSE06's charge +3 the passivant has left the vacancy's neighbours, and bonds only to N290 and N253. That charge's energies and levels are those of the open vacancy with the passivant beside it. In HSE06's charge +2 the passivant has left the vacancy's neighbours, and bonds only to N290 and N253. That charge's energies and levels are those of the open vacancy with the passivant beside it. ", "HSE06": 2.15, "HISS": 2.62, "TASK": 1.71, "r²SCAN": 1.51}, {"member": "25%: a vacancy of N, with Al₀.₂₅Ga₀.₇₅N", "note": "In HSE06 these two charges are never the lowest together. In HSE06's charge +3 the passivant has left the vacancy's neighbours, and bonds only to N290 and N253. That charge's energies and levels are those of the open vacancy with the passivant beside it. In HSE06's charge +2 the passivant has left the vacancy's neighbours, and bonds only to N290 and N253. That charge's energies and levels are those of the open vacancy with the passivant beside it. ", "HSE06": 2.37, "HISS": 2.86, "TASK": 1.93, "r²SCAN": 1.73}], "agreement": {"margin": 0.05, "HISS against HSE06": {"on_each_member's_sign": {"agree": 2, "disagree": 0}, "on_each_pair's_order": {"agree": 1, "disagree": 0}, "mean_difference": 0.48, "mean_absolute_difference_as_percent_of_the_mean_size": 21.2, "mean_absolute_difference_in_changes_between_members_as_percent_of_their_mean_size": 9.1}, "TASK against HSE06": {"on_each_member's_sign": {"agree": 2, "disagree": 0}, "on_each_pair's_order": {"agree": 1, "disagree": 0}, "mean_difference": -0.44, "mean_absolute_difference_as_percent_of_the_mean_size": 19.5, "mean_absolute_difference_in_changes_between_members_as_percent_of_their_mean_size": 0.0}, "r²SCAN against HSE06": {"on_each_member's_sign": {"agree": 2, "disagree": 0}, "on_each_pair's_order": {"agree": 1, "disagree": 0}, "mean_difference": -0.64, "mean_absolute_difference_as_percent_of_the_mean_size": 28.3, "mean_absolute_difference_in_changes_between_members_as_percent_of_their_mean_size": 0.0}}}, {"quantity": "the level +3/+1 with the passivant, in eV over the valence edge of the material that each member names", "methods_and_checks": [{"for": ["0%: a vacancy of N, with GaN"], "about": "Plane-wave PAW DFT, with waves that fade out about a cutoff of 510 eV and end at 561, the one k-point (¼, ¼, ¼) and 0.01 eV of Gaussian smearing. The meta-GGA r²SCAN and the screened hybrid HSE06 each relaxed all the atoms, at a fixed lattice. The learned potential PET-MAD proposed the forms. Each defect is in its lowest held charge, and a group such as OH is whole unless a note says otherwise. A layer's band edges are calculated apart, in the same functional on a k-mesh, and lined up by the potential at its inner atoms. They are the bulk material's, and lack a thin layer's confinement, though a monolayer's are those of the lone sheet. A crystal's have r²SCAN's shift from spin–orbit coupling, which nothing else has, and a glass's lie in the tails of its bands. Against 10 measured activation energies of H₂'s reaction with dangling bonds and of the H's loss, with zero-point terms, HSE06 was 0.35 eV off on average (16% of their size). That missed our marks, but beat predicting no change between like cases. The others' mean misses were: HISS 0.36 eV (17%), r²SCAN 0.39 eV (18%). At the Si and Ge of a channel, its barriers counted from H₂ in the gas were on average 0.33 eV too low (21%), and its energies to free an H atom 0.48 eV too high (18%). Some of the measured barriers count from H₂ dissolved in the oxide, which could move that first error by 0.1 eV (6%) either way. Those are all in Si, SiGe, SiC or SiO₂, and no other material's, passivant's or step's energy was checked. r²SCAN's anharmonic X–H stretches were on average 2.6% from 12 measured ones, some of them on free surfaces. That failed our check, as it did no better between like cases than predicting no change. Against 10 measured levels of dangling bonds at Si and SiC under SiO₂, HSE06 was 0.58 eV off on average (28% of the gap). That failed our check, as it did no better between like cases than predicting no change. On Si its +1/0 levels were on average 0.31 eV too low (28%), and its 0/−1 levels 0.13 eV too high (12%). On SiC those of a C adatom over a second-layer C, which may not be the measured centre, were 2.01 eV too high (62%). On the hollow site, which was tried afterwards, its +1/0 level was 0.43 eV too low (13%), and its 0/−1 level 0.92 eV too high (28%). Against 46 measured levels of main-group defects in bulk crystals, placed in the middle of such stacks' channels, HSE06 gave a value for 43, and was 0.13 eV off on average (7% of the gap). That missed our marks, but beat predicting no change between like cases. Against 24 measured levels of transition metals placed likewise, HSE06 was 0.18 eV off on average (13% of the gap). That passed our check. Against 9 measured levels in insulators, which are less surely assigned, HSE06 gave a value for 7, and was 0.54 eV off on average (8% of the insulator's calculated gap), mostly too low. That missed our marks, but beat predicting no change between like cases. Against 36 measured valence offsets at insulators, HSE06 was 0.73 eV off on average (36% of their size), mostly too low. That missed our marks, but beat predicting no change between like cases. HSE06's isotropic hyperfine couplings were a median of 22% from 9 measured ones. That missed our marks, but beat predicting no change between like cases. For Si₃N₄ on the polar faces of GaN, the HSE06 barrier for holes from amorphous Si₃N₄ into GaN, at its (0001) face, is 0.10 eV (23%) over the median of 4 laboratories' measurements, which span 1.6 eV. For Si₃N₄ on the polar faces of GaN, the HSE06 barrier for holes from GaN into amorphous Si₃N₄, at its (000-1) face, is 0.51 eV (11% of the latter layer's calculated gap) under the median of 2 laboratories' measurements. At the nitride's K centre (a dangling bond on Si with three N behind it), HSE06 had the neutral's spin on that Si, as measured, at 6 of 6 sites, and the measured negative U at 2 of 6 sites (with no value at 1). The mean of its two levels was 1.22 eV too low (27% of the gap). This is no independent check. "}, {"for": ["25%: a vacancy of N, with Al₀.₂₅Ga₀.₇₅N"], "about": "Plane-wave PAW DFT, with waves that fade out about a cutoff of 510 eV and end at 561, the one k-point (¼, ¼, ¼) and 0.01 eV of Gaussian smearing. The meta-GGA r²SCAN and the screened hybrid HSE06 each relaxed all the atoms, at a fixed lattice. The learned potential PET-MAD proposed the forms. Each defect is in its lowest held charge, and a group such as OH is whole unless a note says otherwise. A layer's band edges are calculated apart, in the same functional on a k-mesh, and lined up by the potential at its inner atoms. They are the bulk material's, and lack a thin layer's confinement, though a monolayer's are those of the lone sheet. A crystal's have r²SCAN's shift from spin–orbit coupling, which nothing else has, and a glass's lie in the tails of its bands. Against 10 measured activation energies of H₂'s reaction with dangling bonds and of the H's loss, with zero-point terms, HSE06 was 0.35 eV off on average (16% of their size). That missed our marks, but beat predicting no change between like cases. The others' mean misses were: HISS 0.36 eV (17%), r²SCAN 0.39 eV (18%). At the Si and Ge of a channel, its barriers counted from H₂ in the gas were on average 0.33 eV too low (21%), and its energies to free an H atom 0.48 eV too high (18%). Some of the measured barriers count from H₂ dissolved in the oxide, which could move that first error by 0.1 eV (6%) either way. Those are all in Si, SiGe, SiC or SiO₂, and no other material's, passivant's or step's energy was checked. r²SCAN's anharmonic X–H stretches were on average 2.6% from 12 measured ones, some of them on free surfaces. That failed our check, as it did no better between like cases than predicting no change. Against 10 measured levels of dangling bonds at Si and SiC under SiO₂, HSE06 was 0.58 eV off on average (28% of the gap). That failed our check, as it did no better between like cases than predicting no change. On Si its +1/0 levels were on average 0.31 eV too low (28%), and its 0/−1 levels 0.13 eV too high (12%). On SiC those of a C adatom over a second-layer C, which may not be the measured centre, were 2.01 eV too high (62%). On the hollow site, which was tried afterwards, its +1/0 level was 0.43 eV too low (13%), and its 0/−1 level 0.92 eV too high (28%). Against 46 measured levels of main-group defects in bulk crystals, placed in the middle of such stacks' channels, HSE06 gave a value for 43, and was 0.13 eV off on average (7% of the gap). That missed our marks, but beat predicting no change between like cases. Against 24 measured levels of transition metals placed likewise, HSE06 was 0.18 eV off on average (13% of the gap). That passed our check. Against 9 measured levels in insulators, which are less surely assigned, HSE06 gave a value for 7, and was 0.54 eV off on average (8% of the insulator's calculated gap), mostly too low. That missed our marks, but beat predicting no change between like cases. Against 36 measured valence offsets at insulators, HSE06 was 0.73 eV off on average (36% of their size), mostly too low. That missed our marks, but beat predicting no change between like cases. HSE06's isotropic hyperfine couplings were a median of 22% from 9 measured ones. That missed our marks, but beat predicting no change between like cases. For Si₃N₄ on the polar faces of Al₀.₂₅Ga₀.₇₅N, the HSE06 barrier for holes from Al₀.₂₅Ga₀.₇₅N into amorphous Si₃N₄, at its (0001) face, is 0.83 eV (19% of the latter layer's calculated gap) under one laboratory's measurement. For Si₃N₄ on the polar faces of Al₀.₂₅Ga₀.₇₅N, the HSE06 barrier for electrons from Al₀.₂₅Ga₀.₇₅N into amorphous Si₃N₄, at its (0001) face, is 0.70 eV (94%) over one laboratory's measurement. At the nitride's K centre (a dangling bond on Si with three N behind it), HSE06 had the neutral's spin on that Si, as measured, at 6 of 6 sites, and the measured negative U at 2 of 6 sites (with no value at 1). The mean of its two levels was 1.22 eV too low (27% of the gap). This is no independent check. "}], "members": [{"member": "0%: a vacancy of N, with GaN", "note": "In HSE06's charge +3 the passivant has left the vacancy's neighbours, and bonds only to N290 and N253. That charge's energies and levels are those of the open vacancy with the passivant beside it. In HSE06's charge +2 the passivant has left the vacancy's neighbours, and bonds only to N290 and N253. That charge's energies and levels are those of the open vacancy with the passivant beside it. ", "HSE06": 1.99, "HISS": 2.35, "TASK": 1.41, "r²SCAN": 1.35}, {"member": "25%: a vacancy of N, with Al₀.₂₅Ga₀.₇₅N", "note": "In HSE06's charge +3 the passivant has left the vacancy's neighbours, and bonds only to N290 and N253. That charge's energies and levels are those of the open vacancy with the passivant beside it. In HSE06's charge +2 the passivant has left the vacancy's neighbours, and bonds only to N290 and N253. That charge's energies and levels are those of the open vacancy with the passivant beside it. ", "HSE06": 2.19, "HISS": 2.57, "TASK": 1.62, "r²SCAN": 1.55}], "agreement": {"margin": 0.05, "HISS against HSE06": {"on_each_member's_sign": {"agree": 2, "disagree": 0}, "on_each_pair's_order": {"agree": 1, "disagree": 0}, "mean_difference": 0.37, "mean_absolute_difference_as_percent_of_the_mean_size": 17.7, "mean_absolute_difference_in_changes_between_members_as_percent_of_their_mean_size": 10.0}, "TASK against HSE06": {"on_each_member's_sign": {"agree": 2, "disagree": 0}, "on_each_pair's_order": {"agree": 1, "disagree": 0}, "mean_difference": -0.575, "mean_absolute_difference_as_percent_of_the_mean_size": 27.5, "mean_absolute_difference_in_changes_between_members_as_percent_of_their_mean_size": 5.0}, "r²SCAN against HSE06": {"on_each_member's_sign": {"agree": 2, "disagree": 0}, "on_each_pair's_order": {"agree": 1, "disagree": 0}, "mean_difference": -0.64, "mean_absolute_difference_as_percent_of_the_mean_size": 30.6, "mean_absolute_difference_in_changes_between_members_as_percent_of_their_mean_size": 0.0}}}, {"quantity": "the level +2/+1 with the passivant, in eV over the valence edge of the material that each member names", "methods_and_checks": [{"for": ["0%: a vacancy of N, with GaN"], "about": "Plane-wave PAW DFT, with waves that fade out about a cutoff of 510 eV and end at 561, the one k-point (¼, ¼, ¼) and 0.01 eV of Gaussian smearing. The meta-GGA r²SCAN and the screened hybrid HSE06 each relaxed all the atoms, at a fixed lattice. The learned potential PET-MAD proposed the forms. Each defect is in its lowest held charge, and a group such as OH is whole unless a note says otherwise. A layer's band edges are calculated apart, in the same functional on a k-mesh, and lined up by the potential at its inner atoms. They are the bulk material's, and lack a thin layer's confinement, though a monolayer's are those of the lone sheet. A crystal's have r²SCAN's shift from spin–orbit coupling, which nothing else has, and a glass's lie in the tails of its bands. Against 10 measured activation energies of H₂'s reaction with dangling bonds and of the H's loss, with zero-point terms, HSE06 was 0.35 eV off on average (16% of their size). That missed our marks, but beat predicting no change between like cases. The others' mean misses were: HISS 0.36 eV (17%), r²SCAN 0.39 eV (18%). At the Si and Ge of a channel, its barriers counted from H₂ in the gas were on average 0.33 eV too low (21%), and its energies to free an H atom 0.48 eV too high (18%). Some of the measured barriers count from H₂ dissolved in the oxide, which could move that first error by 0.1 eV (6%) either way. Those are all in Si, SiGe, SiC or SiO₂, and no other material's, passivant's or step's energy was checked. r²SCAN's anharmonic X–H stretches were on average 2.6% from 12 measured ones, some of them on free surfaces. That failed our check, as it did no better between like cases than predicting no change. Against 10 measured levels of dangling bonds at Si and SiC under SiO₂, HSE06 was 0.58 eV off on average (28% of the gap). That failed our check, as it did no better between like cases than predicting no change. On Si its +1/0 levels were on average 0.31 eV too low (28%), and its 0/−1 levels 0.13 eV too high (12%). On SiC those of a C adatom over a second-layer C, which may not be the measured centre, were 2.01 eV too high (62%). On the hollow site, which was tried afterwards, its +1/0 level was 0.43 eV too low (13%), and its 0/−1 level 0.92 eV too high (28%). Against 46 measured levels of main-group defects in bulk crystals, placed in the middle of such stacks' channels, HSE06 gave a value for 43, and was 0.13 eV off on average (7% of the gap). That missed our marks, but beat predicting no change between like cases. Against 24 measured levels of transition metals placed likewise, HSE06 was 0.18 eV off on average (13% of the gap). That passed our check. Against 9 measured levels in insulators, which are less surely assigned, HSE06 gave a value for 7, and was 0.54 eV off on average (8% of the insulator's calculated gap), mostly too low. That missed our marks, but beat predicting no change between like cases. Against 36 measured valence offsets at insulators, HSE06 was 0.73 eV off on average (36% of their size), mostly too low. That missed our marks, but beat predicting no change between like cases. HSE06's isotropic hyperfine couplings were a median of 22% from 9 measured ones. That missed our marks, but beat predicting no change between like cases. For Si₃N₄ on the polar faces of GaN, the HSE06 barrier for holes from amorphous Si₃N₄ into GaN, at its (0001) face, is 0.10 eV (23%) over the median of 4 laboratories' measurements, which span 1.6 eV. For Si₃N₄ on the polar faces of GaN, the HSE06 barrier for holes from GaN into amorphous Si₃N₄, at its (000-1) face, is 0.51 eV (11% of the latter layer's calculated gap) under the median of 2 laboratories' measurements. At the nitride's K centre (a dangling bond on Si with three N behind it), HSE06 had the neutral's spin on that Si, as measured, at 6 of 6 sites, and the measured negative U at 2 of 6 sites (with no value at 1). The mean of its two levels was 1.22 eV too low (27% of the gap). This is no independent check. "}, {"for": ["25%: a vacancy of N, with Al₀.₂₅Ga₀.₇₅N"], "about": "Plane-wave PAW DFT, with waves that fade out about a cutoff of 510 eV and end at 561, the one k-point (¼, ¼, ¼) and 0.01 eV of Gaussian smearing. The meta-GGA r²SCAN and the screened hybrid HSE06 each relaxed all the atoms, at a fixed lattice. The learned potential PET-MAD proposed the forms. Each defect is in its lowest held charge, and a group such as OH is whole unless a note says otherwise. A layer's band edges are calculated apart, in the same functional on a k-mesh, and lined up by the potential at its inner atoms. They are the bulk material's, and lack a thin layer's confinement, though a monolayer's are those of the lone sheet. A crystal's have r²SCAN's shift from spin–orbit coupling, which nothing else has, and a glass's lie in the tails of its bands. Against 10 measured activation energies of H₂'s reaction with dangling bonds and of the H's loss, with zero-point terms, HSE06 was 0.35 eV off on average (16% of their size). That missed our marks, but beat predicting no change between like cases. The others' mean misses were: HISS 0.36 eV (17%), r²SCAN 0.39 eV (18%). At the Si and Ge of a channel, its barriers counted from H₂ in the gas were on average 0.33 eV too low (21%), and its energies to free an H atom 0.48 eV too high (18%). Some of the measured barriers count from H₂ dissolved in the oxide, which could move that first error by 0.1 eV (6%) either way. Those are all in Si, SiGe, SiC or SiO₂, and no other material's, passivant's or step's energy was checked. r²SCAN's anharmonic X–H stretches were on average 2.6% from 12 measured ones, some of them on free surfaces. That failed our check, as it did no better between like cases than predicting no change. Against 10 measured levels of dangling bonds at Si and SiC under SiO₂, HSE06 was 0.58 eV off on average (28% of the gap). That failed our check, as it did no better between like cases than predicting no change. On Si its +1/0 levels were on average 0.31 eV too low (28%), and its 0/−1 levels 0.13 eV too high (12%). On SiC those of a C adatom over a second-layer C, which may not be the measured centre, were 2.01 eV too high (62%). On the hollow site, which was tried afterwards, its +1/0 level was 0.43 eV too low (13%), and its 0/−1 level 0.92 eV too high (28%). Against 46 measured levels of main-group defects in bulk crystals, placed in the middle of such stacks' channels, HSE06 gave a value for 43, and was 0.13 eV off on average (7% of the gap). That missed our marks, but beat predicting no change between like cases. Against 24 measured levels of transition metals placed likewise, HSE06 was 0.18 eV off on average (13% of the gap). That passed our check. Against 9 measured levels in insulators, which are less surely assigned, HSE06 gave a value for 7, and was 0.54 eV off on average (8% of the insulator's calculated gap), mostly too low. That missed our marks, but beat predicting no change between like cases. Against 36 measured valence offsets at insulators, HSE06 was 0.73 eV off on average (36% of their size), mostly too low. That missed our marks, but beat predicting no change between like cases. HSE06's isotropic hyperfine couplings were a median of 22% from 9 measured ones. That missed our marks, but beat predicting no change between like cases. For Si₃N₄ on the polar faces of Al₀.₂₅Ga₀.₇₅N, the HSE06 barrier for holes from Al₀.₂₅Ga₀.₇₅N into amorphous Si₃N₄, at its (0001) face, is 0.83 eV (19% of the latter layer's calculated gap) under one laboratory's measurement. For Si₃N₄ on the polar faces of Al₀.₂₅Ga₀.₇₅N, the HSE06 barrier for electrons from Al₀.₂₅Ga₀.₇₅N into amorphous Si₃N₄, at its (0001) face, is 0.70 eV (94%) over one laboratory's measurement. At the nitride's K centre (a dangling bond on Si with three N behind it), HSE06 had the neutral's spin on that Si, as measured, at 6 of 6 sites, and the measured negative U at 2 of 6 sites (with no value at 1). The mean of its two levels was 1.22 eV too low (27% of the gap). This is no independent check. "}], "members": [{"member": "0%: a vacancy of N, with GaN", "note": "In HSE06 these two charges are never the lowest together. In HSE06's charge +3 the passivant has left the vacancy's neighbours, and bonds only to N290 and N253. That charge's energies and levels are those of the open vacancy with the passivant beside it. In HSE06's charge +2 the passivant has left the vacancy's neighbours, and bonds only to N290 and N253. That charge's energies and levels are those of the open vacancy with the passivant beside it. ", "HSE06": 1.83, "HISS": 2.07, "TASK": 1.11, "r²SCAN": 1.19}, {"member": "25%: a vacancy of N, with Al₀.₂₅Ga₀.₇₅N", "note": "In HSE06 these two charges are never the lowest together. In HSE06's charge +3 the passivant has left the vacancy's neighbours, and bonds only to N290 and N253. That charge's energies and levels are those of the open vacancy with the passivant beside it. In HSE06's charge +2 the passivant has left the vacancy's neighbours, and bonds only to N290 and N253. That charge's energies and levels are those of the open vacancy with the passivant beside it. ", "HSE06": 2.01, "HISS": 2.28, "TASK": 1.32, "r²SCAN": 1.37}], "agreement": {"margin": 0.05, "HISS against HSE06": {"on_each_member's_sign": {"agree": 2, "disagree": 0}, "on_each_pair's_order": {"agree": 1, "disagree": 0}, "mean_difference": 0.255, "mean_absolute_difference_as_percent_of_the_mean_size": 13.3, "mean_absolute_difference_in_changes_between_members_as_percent_of_their_mean_size": 16.7}, "TASK against HSE06": {"on_each_member's_sign": {"agree": 2, "disagree": 0}, "on_each_pair's_order": {"agree": 1, "disagree": 0}, "mean_difference": -0.705, "mean_absolute_difference_as_percent_of_the_mean_size": 36.7, "mean_absolute_difference_in_changes_between_members_as_percent_of_their_mean_size": 16.7}, "r²SCAN against HSE06": {"on_each_member's_sign": {"agree": 2, "disagree": 0}, "on_each_pair's_order": {"agree": 1, "disagree": 0}, "mean_difference": -0.64, "mean_absolute_difference_as_percent_of_the_mean_size": 33.3, "mean_absolute_difference_in_changes_between_members_as_percent_of_their_mean_size": 0.0}}}, {"quantity": "the level +1/0 with the passivant, in eV over the valence edge of the material that each member names", "methods_and_checks": [{"for": ["0%: a vacancy of N, with GaN"], "about": "Plane-wave PAW DFT, with waves that fade out about a cutoff of 510 eV and end at 561, the one k-point (¼, ¼, ¼) and 0.01 eV of Gaussian smearing. The meta-GGA r²SCAN and the screened hybrid HSE06 each relaxed all the atoms, at a fixed lattice. The learned potential PET-MAD proposed the forms. Each defect is in its lowest held charge, and a group such as OH is whole unless a note says otherwise. A layer's band edges are calculated apart, in the same functional on a k-mesh, and lined up by the potential at its inner atoms. They are the bulk material's, and lack a thin layer's confinement, though a monolayer's are those of the lone sheet. A crystal's have r²SCAN's shift from spin–orbit coupling, which nothing else has, and a glass's lie in the tails of its bands. Against 10 measured activation energies of H₂'s reaction with dangling bonds and of the H's loss, with zero-point terms, HSE06 was 0.35 eV off on average (16% of their size). That missed our marks, but beat predicting no change between like cases. The others' mean misses were: HISS 0.36 eV (17%), r²SCAN 0.39 eV (18%). At the Si and Ge of a channel, its barriers counted from H₂ in the gas were on average 0.33 eV too low (21%), and its energies to free an H atom 0.48 eV too high (18%). Some of the measured barriers count from H₂ dissolved in the oxide, which could move that first error by 0.1 eV (6%) either way. Those are all in Si, SiGe, SiC or SiO₂, and no other material's, passivant's or step's energy was checked. r²SCAN's anharmonic X–H stretches were on average 2.6% from 12 measured ones, some of them on free surfaces. That failed our check, as it did no better between like cases than predicting no change. Against 10 measured levels of dangling bonds at Si and SiC under SiO₂, HSE06 was 0.58 eV off on average (28% of the gap). That failed our check, as it did no better between like cases than predicting no change. On Si its +1/0 levels were on average 0.31 eV too low (28%), and its 0/−1 levels 0.13 eV too high (12%). On SiC those of a C adatom over a second-layer C, which may not be the measured centre, were 2.01 eV too high (62%). On the hollow site, which was tried afterwards, its +1/0 level was 0.43 eV too low (13%), and its 0/−1 level 0.92 eV too high (28%). Against 46 measured levels of main-group defects in bulk crystals, placed in the middle of such stacks' channels, HSE06 gave a value for 43, and was 0.13 eV off on average (7% of the gap). That missed our marks, but beat predicting no change between like cases. Against 24 measured levels of transition metals placed likewise, HSE06 was 0.18 eV off on average (13% of the gap). That passed our check. Against 9 measured levels in insulators, which are less surely assigned, HSE06 gave a value for 7, and was 0.54 eV off on average (8% of the insulator's calculated gap), mostly too low. That missed our marks, but beat predicting no change between like cases. Against 36 measured valence offsets at insulators, HSE06 was 0.73 eV off on average (36% of their size), mostly too low. That missed our marks, but beat predicting no change between like cases. HSE06's isotropic hyperfine couplings were a median of 22% from 9 measured ones. That missed our marks, but beat predicting no change between like cases. For Si₃N₄ on the polar faces of GaN, the HSE06 barrier for holes from amorphous Si₃N₄ into GaN, at its (0001) face, is 0.10 eV (23%) over the median of 4 laboratories' measurements, which span 1.6 eV. For Si₃N₄ on the polar faces of GaN, the HSE06 barrier for holes from GaN into amorphous Si₃N₄, at its (000-1) face, is 0.51 eV (11% of the latter layer's calculated gap) under the median of 2 laboratories' measurements. At the nitride's K centre (a dangling bond on Si with three N behind it), HSE06 had the neutral's spin on that Si, as measured, at 6 of 6 sites, and the measured negative U at 2 of 6 sites (with no value at 1). The mean of its two levels was 1.22 eV too low (27% of the gap). This is no independent check. "}, {"for": ["25%: a vacancy of N, with Al₀.₂₅Ga₀.₇₅N"], "about": "Plane-wave PAW DFT, with waves that fade out about a cutoff of 510 eV and end at 561, the one k-point (¼, ¼, ¼) and 0.01 eV of Gaussian smearing. The meta-GGA r²SCAN and the screened hybrid HSE06 each relaxed all the atoms, at a fixed lattice. The learned potential PET-MAD proposed the forms. Each defect is in its lowest held charge, and a group such as OH is whole unless a note says otherwise. A layer's band edges are calculated apart, in the same functional on a k-mesh, and lined up by the potential at its inner atoms. They are the bulk material's, and lack a thin layer's confinement, though a monolayer's are those of the lone sheet. A crystal's have r²SCAN's shift from spin–orbit coupling, which nothing else has, and a glass's lie in the tails of its bands. Against 10 measured activation energies of H₂'s reaction with dangling bonds and of the H's loss, with zero-point terms, HSE06 was 0.35 eV off on average (16% of their size). That missed our marks, but beat predicting no change between like cases. The others' mean misses were: HISS 0.36 eV (17%), r²SCAN 0.39 eV (18%). At the Si and Ge of a channel, its barriers counted from H₂ in the gas were on average 0.33 eV too low (21%), and its energies to free an H atom 0.48 eV too high (18%). Some of the measured barriers count from H₂ dissolved in the oxide, which could move that first error by 0.1 eV (6%) either way. Those are all in Si, SiGe, SiC or SiO₂, and no other material's, passivant's or step's energy was checked. r²SCAN's anharmonic X–H stretches were on average 2.6% from 12 measured ones, some of them on free surfaces. That failed our check, as it did no better between like cases than predicting no change. Against 10 measured levels of dangling bonds at Si and SiC under SiO₂, HSE06 was 0.58 eV off on average (28% of the gap). That failed our check, as it did no better between like cases than predicting no change. On Si its +1/0 levels were on average 0.31 eV too low (28%), and its 0/−1 levels 0.13 eV too high (12%). On SiC those of a C adatom over a second-layer C, which may not be the measured centre, were 2.01 eV too high (62%). On the hollow site, which was tried afterwards, its +1/0 level was 0.43 eV too low (13%), and its 0/−1 level 0.92 eV too high (28%). Against 46 measured levels of main-group defects in bulk crystals, placed in the middle of such stacks' channels, HSE06 gave a value for 43, and was 0.13 eV off on average (7% of the gap). That missed our marks, but beat predicting no change between like cases. Against 24 measured levels of transition metals placed likewise, HSE06 was 0.18 eV off on average (13% of the gap). That passed our check. Against 9 measured levels in insulators, which are less surely assigned, HSE06 gave a value for 7, and was 0.54 eV off on average (8% of the insulator's calculated gap), mostly too low. That missed our marks, but beat predicting no change between like cases. Against 36 measured valence offsets at insulators, HSE06 was 0.73 eV off on average (36% of their size), mostly too low. That missed our marks, but beat predicting no change between like cases. HSE06's isotropic hyperfine couplings were a median of 22% from 9 measured ones. That missed our marks, but beat predicting no change between like cases. For Si₃N₄ on the polar faces of Al₀.₂₅Ga₀.₇₅N, the HSE06 barrier for holes from Al₀.₂₅Ga₀.₇₅N into amorphous Si₃N₄, at its (0001) face, is 0.83 eV (19% of the latter layer's calculated gap) under one laboratory's measurement. For Si₃N₄ on the polar faces of Al₀.₂₅Ga₀.₇₅N, the HSE06 barrier for electrons from Al₀.₂₅Ga₀.₇₅N into amorphous Si₃N₄, at its (0001) face, is 0.70 eV (94%) over one laboratory's measurement. At the nitride's K centre (a dangling bond on Si with three N behind it), HSE06 had the neutral's spin on that Si, as measured, at 6 of 6 sites, and the measured negative U at 2 of 6 sites (with no value at 1). The mean of its two levels was 1.22 eV too low (27% of the gap). This is no independent check. "}], "members": [{"member": "0%: a vacancy of N, with GaN", "note": "In HSE06 these two charges are never the lowest together. In HSE06's charge +3 the passivant has left the vacancy's neighbours, and bonds only to N290 and N253. That charge's energies and levels are those of the open vacancy with the passivant beside it. In HSE06's charge +2 the passivant has left the vacancy's neighbours, and bonds only to N290 and N253. That charge's energies and levels are those of the open vacancy with the passivant beside it. ", "HSE06": 3.53, "HISS": 4.09, "TASK": 3.21, "r²SCAN": 2.89}, {"member": "25%: a vacancy of N, with Al₀.₂₅Ga₀.₇₅N", "note": "In HSE06 these two charges are never the lowest together. In HSE06's charge +3 the passivant has left the vacancy's neighbours, and bonds only to N290 and N253. That charge's energies and levels are those of the open vacancy with the passivant beside it. In HSE06's charge +2 the passivant has left the vacancy's neighbours, and bonds only to N290 and N253. That charge's energies and levels are those of the open vacancy with the passivant beside it. ", "HSE06": 3.69, "HISS": 4.27, "TASK": 3.38, "r²SCAN": 3.06}], "agreement": {"margin": 0.05, "HISS against HSE06": {"on_each_member's_sign": {"agree": 2, "disagree": 0}, "on_each_pair's_order": {"agree": 1, "disagree": 0}, "mean_difference": 0.57, "mean_absolute_difference_as_percent_of_the_mean_size": 15.8, "mean_absolute_difference_in_changes_between_members_as_percent_of_their_mean_size": 12.5}, "TASK against HSE06": {"on_each_member's_sign": {"agree": 2, "disagree": 0}, "on_each_pair's_order": {"agree": 1, "disagree": 0}, "mean_difference": -0.315, "mean_absolute_difference_as_percent_of_the_mean_size": 8.7, "mean_absolute_difference_in_changes_between_members_as_percent_of_their_mean_size": 6.2}, "r²SCAN against HSE06": {"on_each_member's_sign": {"agree": 2, "disagree": 0}, "on_each_pair's_order": {"agree": 1, "disagree": 0}, "mean_difference": -0.635, "mean_absolute_difference_as_percent_of_the_mean_size": 17.6, "mean_absolute_difference_in_changes_between_members_as_percent_of_their_mean_size": 6.2}}}, {"quantity": "the level +1/−1 with the passivant, in eV over the valence edge of the material that each member names", "methods_and_checks": [{"for": ["0%: a vacancy of N, with GaN"], "about": "Plane-wave PAW DFT, with waves that fade out about a cutoff of 510 eV and end at 561, the one k-point (¼, ¼, ¼) and 0.01 eV of Gaussian smearing. The meta-GGA r²SCAN and the screened hybrid HSE06 each relaxed all the atoms, at a fixed lattice. The learned potential PET-MAD proposed the forms. Each defect is in its lowest held charge, and a group such as OH is whole unless a note says otherwise. A layer's band edges are calculated apart, in the same functional on a k-mesh, and lined up by the potential at its inner atoms. They are the bulk material's, and lack a thin layer's confinement, though a monolayer's are those of the lone sheet. A crystal's have r²SCAN's shift from spin–orbit coupling, which nothing else has, and a glass's lie in the tails of its bands. Against 10 measured activation energies of H₂'s reaction with dangling bonds and of the H's loss, with zero-point terms, HSE06 was 0.35 eV off on average (16% of their size). That missed our marks, but beat predicting no change between like cases. The others' mean misses were: HISS 0.36 eV (17%), r²SCAN 0.39 eV (18%). At the Si and Ge of a channel, its barriers counted from H₂ in the gas were on average 0.33 eV too low (21%), and its energies to free an H atom 0.48 eV too high (18%). Some of the measured barriers count from H₂ dissolved in the oxide, which could move that first error by 0.1 eV (6%) either way. Those are all in Si, SiGe, SiC or SiO₂, and no other material's, passivant's or step's energy was checked. r²SCAN's anharmonic X–H stretches were on average 2.6% from 12 measured ones, some of them on free surfaces. That failed our check, as it did no better between like cases than predicting no change. Against 10 measured levels of dangling bonds at Si and SiC under SiO₂, HSE06 was 0.58 eV off on average (28% of the gap). That failed our check, as it did no better between like cases than predicting no change. On Si its +1/0 levels were on average 0.31 eV too low (28%), and its 0/−1 levels 0.13 eV too high (12%). On SiC those of a C adatom over a second-layer C, which may not be the measured centre, were 2.01 eV too high (62%). On the hollow site, which was tried afterwards, its +1/0 level was 0.43 eV too low (13%), and its 0/−1 level 0.92 eV too high (28%). Against 46 measured levels of main-group defects in bulk crystals, placed in the middle of such stacks' channels, HSE06 gave a value for 43, and was 0.13 eV off on average (7% of the gap). That missed our marks, but beat predicting no change between like cases. Against 24 measured levels of transition metals placed likewise, HSE06 was 0.18 eV off on average (13% of the gap). That passed our check. Against 9 measured levels in insulators, which are less surely assigned, HSE06 gave a value for 7, and was 0.54 eV off on average (8% of the insulator's calculated gap), mostly too low. That missed our marks, but beat predicting no change between like cases. Against 36 measured valence offsets at insulators, HSE06 was 0.73 eV off on average (36% of their size), mostly too low. That missed our marks, but beat predicting no change between like cases. HSE06's isotropic hyperfine couplings were a median of 22% from 9 measured ones. That missed our marks, but beat predicting no change between like cases. For Si₃N₄ on the polar faces of GaN, the HSE06 barrier for holes from amorphous Si₃N₄ into GaN, at its (0001) face, is 0.10 eV (23%) over the median of 4 laboratories' measurements, which span 1.6 eV. For Si₃N₄ on the polar faces of GaN, the HSE06 barrier for holes from GaN into amorphous Si₃N₄, at its (000-1) face, is 0.51 eV (11% of the latter layer's calculated gap) under the median of 2 laboratories' measurements. At the nitride's K centre (a dangling bond on Si with three N behind it), HSE06 had the neutral's spin on that Si, as measured, at 6 of 6 sites, and the measured negative U at 2 of 6 sites (with no value at 1). The mean of its two levels was 1.22 eV too low (27% of the gap). This is no independent check. "}, {"for": ["25%: a vacancy of N, with Al₀.₂₅Ga₀.₇₅N"], "about": "Plane-wave PAW DFT, with waves that fade out about a cutoff of 510 eV and end at 561, the one k-point (¼, ¼, ¼) and 0.01 eV of Gaussian smearing. The meta-GGA r²SCAN and the screened hybrid HSE06 each relaxed all the atoms, at a fixed lattice. The learned potential PET-MAD proposed the forms. Each defect is in its lowest held charge, and a group such as OH is whole unless a note says otherwise. A layer's band edges are calculated apart, in the same functional on a k-mesh, and lined up by the potential at its inner atoms. They are the bulk material's, and lack a thin layer's confinement, though a monolayer's are those of the lone sheet. A crystal's have r²SCAN's shift from spin–orbit coupling, which nothing else has, and a glass's lie in the tails of its bands. Against 10 measured activation energies of H₂'s reaction with dangling bonds and of the H's loss, with zero-point terms, HSE06 was 0.35 eV off on average (16% of their size). That missed our marks, but beat predicting no change between like cases. The others' mean misses were: HISS 0.36 eV (17%), r²SCAN 0.39 eV (18%). At the Si and Ge of a channel, its barriers counted from H₂ in the gas were on average 0.33 eV too low (21%), and its energies to free an H atom 0.48 eV too high (18%). Some of the measured barriers count from H₂ dissolved in the oxide, which could move that first error by 0.1 eV (6%) either way. Those are all in Si, SiGe, SiC or SiO₂, and no other material's, passivant's or step's energy was checked. r²SCAN's anharmonic X–H stretches were on average 2.6% from 12 measured ones, some of them on free surfaces. That failed our check, as it did no better between like cases than predicting no change. Against 10 measured levels of dangling bonds at Si and SiC under SiO₂, HSE06 was 0.58 eV off on average (28% of the gap). That failed our check, as it did no better between like cases than predicting no change. On Si its +1/0 levels were on average 0.31 eV too low (28%), and its 0/−1 levels 0.13 eV too high (12%). On SiC those of a C adatom over a second-layer C, which may not be the measured centre, were 2.01 eV too high (62%). On the hollow site, which was tried afterwards, its +1/0 level was 0.43 eV too low (13%), and its 0/−1 level 0.92 eV too high (28%). Against 46 measured levels of main-group defects in bulk crystals, placed in the middle of such stacks' channels, HSE06 gave a value for 43, and was 0.13 eV off on average (7% of the gap). That missed our marks, but beat predicting no change between like cases. Against 24 measured levels of transition metals placed likewise, HSE06 was 0.18 eV off on average (13% of the gap). That passed our check. Against 9 measured levels in insulators, which are less surely assigned, HSE06 gave a value for 7, and was 0.54 eV off on average (8% of the insulator's calculated gap), mostly too low. That missed our marks, but beat predicting no change between like cases. Against 36 measured valence offsets at insulators, HSE06 was 0.73 eV off on average (36% of their size), mostly too low. That missed our marks, but beat predicting no change between like cases. HSE06's isotropic hyperfine couplings were a median of 22% from 9 measured ones. That missed our marks, but beat predicting no change between like cases. For Si₃N₄ on the polar faces of Al₀.₂₅Ga₀.₇₅N, the HSE06 barrier for holes from Al₀.₂₅Ga₀.₇₅N into amorphous Si₃N₄, at its (0001) face, is 0.83 eV (19% of the latter layer's calculated gap) under one laboratory's measurement. For Si₃N₄ on the polar faces of Al₀.₂₅Ga₀.₇₅N, the HSE06 barrier for electrons from Al₀.₂₅Ga₀.₇₅N into amorphous Si₃N₄, at its (0001) face, is 0.70 eV (94%) over one laboratory's measurement. At the nitride's K centre (a dangling bond on Si with three N behind it), HSE06 had the neutral's spin on that Si, as measured, at 6 of 6 sites, and the measured negative U at 2 of 6 sites (with no value at 1). The mean of its two levels was 1.22 eV too low (27% of the gap). This is no independent check. "}], "members": [{"member": "0%: a vacancy of N, with GaN", "note": "In HSE06's charge +3 the passivant has left the vacancy's neighbours, and bonds only to N290 and N253. That charge's energies and levels are those of the open vacancy with the passivant beside it. In HSE06's charge +2 the passivant has left the vacancy's neighbours, and bonds only to N290 and N253. That charge's energies and levels are those of the open vacancy with the passivant beside it. ", "HSE06": 3.44, "HISS": 3.92, "TASK": 2.99, "r²SCAN": 2.83}, {"member": "25%: a vacancy of N, with Al₀.₂₅Ga₀.₇₅N", "note": "In HSE06's charge +3 the passivant has left the vacancy's neighbours, and bonds only to N290 and N253. That charge's energies and levels are those of the open vacancy with the passivant beside it. In HSE06's charge +2 the passivant has left the vacancy's neighbours, and bonds only to N290 and N253. That charge's energies and levels are those of the open vacancy with the passivant beside it. ", "HSE06": 3.54, "HISS": 4.06, "TASK": 3.07, "r²SCAN": 2.9}], "agreement": {"margin": 0.05, "HISS against HSE06": {"on_each_member's_sign": {"agree": 2, "disagree": 0}, "on_each_pair's_order": {"agree": 1, "disagree": 0}, "mean_difference": 0.5, "mean_absolute_difference_as_percent_of_the_mean_size": 14.3, "mean_absolute_difference_in_changes_between_members_as_percent_of_their_mean_size": 40.0}, "TASK against HSE06": {"on_each_member's_sign": {"agree": 2, "disagree": 0}, "on_each_pair's_order": {"agree": 1, "disagree": 0}, "mean_difference": -0.46, "mean_absolute_difference_as_percent_of_the_mean_size": 13.2, "mean_absolute_difference_in_changes_between_members_as_percent_of_their_mean_size": 20.0}, "r²SCAN against HSE06": {"on_each_member's_sign": {"agree": 2, "disagree": 0}, "on_each_pair's_order": {"agree": 1, "disagree": 0}, "mean_difference": -0.625, "mean_absolute_difference_as_percent_of_the_mean_size": 17.9, "mean_absolute_difference_in_changes_between_members_as_percent_of_their_mean_size": 30.0}}}, {"quantity": "the level 0/−1 with the passivant, in eV over the valence edge of the material that each member names", "methods_and_checks": [{"for": ["0%: a vacancy of N, with GaN"], "about": "Plane-wave PAW DFT, with waves that fade out about a cutoff of 510 eV and end at 561, the one k-point (¼, ¼, ¼) and 0.01 eV of Gaussian smearing. The meta-GGA r²SCAN and the screened hybrid HSE06 each relaxed all the atoms, at a fixed lattice. The learned potential PET-MAD proposed the forms. Each defect is in its lowest held charge, and a group such as OH is whole unless a note says otherwise. A layer's band edges are calculated apart, in the same functional on a k-mesh, and lined up by the potential at its inner atoms. They are the bulk material's, and lack a thin layer's confinement, though a monolayer's are those of the lone sheet. A crystal's have r²SCAN's shift from spin–orbit coupling, which nothing else has, and a glass's lie in the tails of its bands. Against 10 measured activation energies of H₂'s reaction with dangling bonds and of the H's loss, with zero-point terms, HSE06 was 0.35 eV off on average (16% of their size). That missed our marks, but beat predicting no change between like cases. The others' mean misses were: HISS 0.36 eV (17%), r²SCAN 0.39 eV (18%). At the Si and Ge of a channel, its barriers counted from H₂ in the gas were on average 0.33 eV too low (21%), and its energies to free an H atom 0.48 eV too high (18%). Some of the measured barriers count from H₂ dissolved in the oxide, which could move that first error by 0.1 eV (6%) either way. Those are all in Si, SiGe, SiC or SiO₂, and no other material's, passivant's or step's energy was checked. r²SCAN's anharmonic X–H stretches were on average 2.6% from 12 measured ones, some of them on free surfaces. That failed our check, as it did no better between like cases than predicting no change. Against 10 measured levels of dangling bonds at Si and SiC under SiO₂, HSE06 was 0.58 eV off on average (28% of the gap). That failed our check, as it did no better between like cases than predicting no change. On Si its +1/0 levels were on average 0.31 eV too low (28%), and its 0/−1 levels 0.13 eV too high (12%). On SiC those of a C adatom over a second-layer C, which may not be the measured centre, were 2.01 eV too high (62%). On the hollow site, which was tried afterwards, its +1/0 level was 0.43 eV too low (13%), and its 0/−1 level 0.92 eV too high (28%). Against 46 measured levels of main-group defects in bulk crystals, placed in the middle of such stacks' channels, HSE06 gave a value for 43, and was 0.13 eV off on average (7% of the gap). That missed our marks, but beat predicting no change between like cases. Against 24 measured levels of transition metals placed likewise, HSE06 was 0.18 eV off on average (13% of the gap). That passed our check. Against 9 measured levels in insulators, which are less surely assigned, HSE06 gave a value for 7, and was 0.54 eV off on average (8% of the insulator's calculated gap), mostly too low. That missed our marks, but beat predicting no change between like cases. Against 36 measured valence offsets at insulators, HSE06 was 0.73 eV off on average (36% of their size), mostly too low. That missed our marks, but beat predicting no change between like cases. HSE06's isotropic hyperfine couplings were a median of 22% from 9 measured ones. That missed our marks, but beat predicting no change between like cases. For Si₃N₄ on the polar faces of GaN, the HSE06 barrier for holes from amorphous Si₃N₄ into GaN, at its (0001) face, is 0.10 eV (23%) over the median of 4 laboratories' measurements, which span 1.6 eV. For Si₃N₄ on the polar faces of GaN, the HSE06 barrier for holes from GaN into amorphous Si₃N₄, at its (000-1) face, is 0.51 eV (11% of the latter layer's calculated gap) under the median of 2 laboratories' measurements. At the nitride's K centre (a dangling bond on Si with three N behind it), HSE06 had the neutral's spin on that Si, as measured, at 6 of 6 sites, and the measured negative U at 2 of 6 sites (with no value at 1). The mean of its two levels was 1.22 eV too low (27% of the gap). This is no independent check. "}, {"for": ["25%: a vacancy of N, with Al₀.₂₅Ga₀.₇₅N"], "about": "Plane-wave PAW DFT, with waves that fade out about a cutoff of 510 eV and end at 561, the one k-point (¼, ¼, ¼) and 0.01 eV of Gaussian smearing. The meta-GGA r²SCAN and the screened hybrid HSE06 each relaxed all the atoms, at a fixed lattice. The learned potential PET-MAD proposed the forms. Each defect is in its lowest held charge, and a group such as OH is whole unless a note says otherwise. A layer's band edges are calculated apart, in the same functional on a k-mesh, and lined up by the potential at its inner atoms. They are the bulk material's, and lack a thin layer's confinement, though a monolayer's are those of the lone sheet. A crystal's have r²SCAN's shift from spin–orbit coupling, which nothing else has, and a glass's lie in the tails of its bands. Against 10 measured activation energies of H₂'s reaction with dangling bonds and of the H's loss, with zero-point terms, HSE06 was 0.35 eV off on average (16% of their size). That missed our marks, but beat predicting no change between like cases. The others' mean misses were: HISS 0.36 eV (17%), r²SCAN 0.39 eV (18%). At the Si and Ge of a channel, its barriers counted from H₂ in the gas were on average 0.33 eV too low (21%), and its energies to free an H atom 0.48 eV too high (18%). Some of the measured barriers count from H₂ dissolved in the oxide, which could move that first error by 0.1 eV (6%) either way. Those are all in Si, SiGe, SiC or SiO₂, and no other material's, passivant's or step's energy was checked. r²SCAN's anharmonic X–H stretches were on average 2.6% from 12 measured ones, some of them on free surfaces. That failed our check, as it did no better between like cases than predicting no change. Against 10 measured levels of dangling bonds at Si and SiC under SiO₂, HSE06 was 0.58 eV off on average (28% of the gap). That failed our check, as it did no better between like cases than predicting no change. On Si its +1/0 levels were on average 0.31 eV too low (28%), and its 0/−1 levels 0.13 eV too high (12%). On SiC those of a C adatom over a second-layer C, which may not be the measured centre, were 2.01 eV too high (62%). On the hollow site, which was tried afterwards, its +1/0 level was 0.43 eV too low (13%), and its 0/−1 level 0.92 eV too high (28%). Against 46 measured levels of main-group defects in bulk crystals, placed in the middle of such stacks' channels, HSE06 gave a value for 43, and was 0.13 eV off on average (7% of the gap). That missed our marks, but beat predicting no change between like cases. Against 24 measured levels of transition metals placed likewise, HSE06 was 0.18 eV off on average (13% of the gap). That passed our check. Against 9 measured levels in insulators, which are less surely assigned, HSE06 gave a value for 7, and was 0.54 eV off on average (8% of the insulator's calculated gap), mostly too low. That missed our marks, but beat predicting no change between like cases. Against 36 measured valence offsets at insulators, HSE06 was 0.73 eV off on average (36% of their size), mostly too low. That missed our marks, but beat predicting no change between like cases. HSE06's isotropic hyperfine couplings were a median of 22% from 9 measured ones. That missed our marks, but beat predicting no change between like cases. For Si₃N₄ on the polar faces of Al₀.₂₅Ga₀.₇₅N, the HSE06 barrier for holes from Al₀.₂₅Ga₀.₇₅N into amorphous Si₃N₄, at its (0001) face, is 0.83 eV (19% of the latter layer's calculated gap) under one laboratory's measurement. For Si₃N₄ on the polar faces of Al₀.₂₅Ga₀.₇₅N, the HSE06 barrier for electrons from Al₀.₂₅Ga₀.₇₅N into amorphous Si₃N₄, at its (0001) face, is 0.70 eV (94%) over one laboratory's measurement. At the nitride's K centre (a dangling bond on Si with three N behind it), HSE06 had the neutral's spin on that Si, as measured, at 6 of 6 sites, and the measured negative U at 2 of 6 sites (with no value at 1). The mean of its two levels was 1.22 eV too low (27% of the gap). This is no independent check. "}], "members": [{"member": "0%: a vacancy of N, with GaN", "note": "In HSE06 these two charges are never the lowest together. In HSE06's charge +3 the passivant has left the vacancy's neighbours, and bonds only to N290 and N253. That charge's energies and levels are those of the open vacancy with the passivant beside it. In HSE06's charge +2 the passivant has left the vacancy's neighbours, and bonds only to N290 and N253. That charge's energies and levels are those of the open vacancy with the passivant beside it. ", "HSE06": 3.35, "HISS": 3.75, "TASK": 2.76, "r²SCAN": 2.77}, {"member": "25%: a vacancy of N, with Al₀.₂₅Ga₀.₇₅N", "note": "In HSE06 these two charges are never the lowest together. In HSE06's charge +3 the passivant has left the vacancy's neighbours, and bonds only to N290 and N253. That charge's energies and levels are those of the open vacancy with the passivant beside it. In HSE06's charge +2 the passivant has left the vacancy's neighbours, and bonds only to N290 and N253. That charge's energies and levels are those of the open vacancy with the passivant beside it. ", "HSE06": 3.39, "HISS": 3.86, "TASK": 2.76, "r²SCAN": 2.75}], "agreement": {"margin": 0.05, "HISS against HSE06": {"on_each_member's_sign": {"agree": 2, "disagree": 0}, "on_each_pair's_order": {"agree": 0, "disagree": 0, "too_close_to_tell": 1}, "mean_difference": 0.435, "mean_absolute_difference_as_percent_of_the_mean_size": 12.9, "mean_absolute_difference_in_changes_between_members_as_percent_of_their_mean_size": null}, "TASK against HSE06": {"on_each_member's_sign": {"agree": 2, "disagree": 0}, "on_each_pair's_order": {"agree": 0, "disagree": 0, "too_close_to_tell": 1}, "mean_difference": -0.61, "mean_absolute_difference_as_percent_of_the_mean_size": 18.1, "mean_absolute_difference_in_changes_between_members_as_percent_of_their_mean_size": null}, "r²SCAN against HSE06": {"on_each_member's_sign": {"agree": 2, "disagree": 0}, "on_each_pair's_order": {"agree": 0, "disagree": 0, "too_close_to_tell": 1}, "mean_difference": -0.61, "mean_absolute_difference_as_percent_of_the_mean_size": 18.1, "mean_absolute_difference_in_changes_between_members_as_percent_of_their_mean_size": null}}}]}